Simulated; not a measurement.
{"formula": "Na2LiBiMg2O6", "space_group": "C2/m", "property": "electric field gradients and quadrupole couplings", "method": {"name": "r²SCAN", "program": "dft", "known_error": "In our tests on 74 crystals, 83 quadrupole couplings of various elements lay typically 10% from the measured ones, and within 25% four times in five, though small ones can be far off."}, "notes": ["The gradients are for atoms at rest. Vzz is the tensor's principal value of largest size. A coupling is the size of eQVzz/h, for the isotope's tabulated quadrupole moment Q (Stone, IAEA, INDC(NDS)-0833, 2021, and for Bi arXiv:2503.19488). A site's number counts its element's sites in the structure's order. The gradients are calculated with harder PAW data than usual, which can change the gradients at elements other than Bi by about a tenth.", "Spin–orbit coupling is left out, which can move the gradients at and beside Bi. In our tests it moved some heavy elements' by next to nothing, and Bi's in Bi₂Se₃ by over half.", "The remaining notes are on the crystal's structure and ground state.", "The gap in r²SCAN is typically 20 to 30% too narrow, by our tests."], "structure": {"cell": {"a": 5.382, "b": 9.364, "c": 5.577, "beta": 109.24}, "sites": [["Na", "4g", 0, 0.3278, 0], ["Li", "2a", 0, 0, 0], ["Bi", "2d", 0, 0.5, 0.5], ["Mg", "4h", 0, 0.1648, 0.5], ["O", "4i", 0.2397, 0, 0.7154], ["O", "8j", 0.2431, 0.3375, 0.7155]], "relaxed_in": "r²SCAN", "starting_structure": "a calculated one from the Open Quantum Materials Database"}, "values": {"sites": {"Na": {"Vzz_1e21_V_per_m2": -0.47, "asymmetry": 0.23, "isotope": "23Na", "quadrupole_coupling_size_MHz": 1.19, "highest_NQR_line_MHz": 0.599}, "Li": {"Vzz_1e21_V_per_m2": 0.062, "asymmetry": 0.74, "isotope": "7Li", "quadrupole_coupling_size_MHz": 0.06, "highest_NQR_line_MHz": 0.033}, "Bi": {"Vzz_1e21_V_per_m2": 9.3, "asymmetry": 0.03, "Vzz_axis": "at 64° to its shortest bond (to O)", "isotope": "209Bi", "quadrupole_coupling_size_MHz": 94.9, "highest_NQR_line_MHz": 15.8}, "Mg": {"Vzz_1e21_V_per_m2": 0.65, "asymmetry": 0.65, "isotope": "25Mg", "quadrupole_coupling_size_MHz": 3.12, "highest_NQR_line_MHz": 0.875}, "O1": {"Vzz_1e21_V_per_m2": 9.21, "asymmetry": 0.13, "isotope": "17O", "quadrupole_coupling_size_MHz": 5.7, "highest_NQR_line_MHz": 1.7}, "O2": {"Vzz_1e21_V_per_m2": 8.22, "asymmetry": 0.17, "isotope": "17O", "quadrupole_coupling_size_MHz": 5.09, "highest_NQR_line_MHz": 1.52}}}, "ground_state": {"method": "r²SCAN", "program": "dft", "energy_above_hull_meV_per_atom": 13, "magnetic_order": "none"}, "notes_on_the_results": {"notes": ["By Löwdin's projections, Bi's p orbital along the axis of Vzz holds 0.61 electrons, and the two across it 0.62 each on average. These counts move charge from anions to cations, so they compare only between sites with like neighbours, and to about 0.03 electron. In our tests an imbalance of under 0.2 electron followed the gradient poorly."]}, "run_times": {"this_property": ["r²SCAN single point with electric field gradients (12 atoms, 288 k-points, 800 eV cutoff): 60 s on 4 vCPUs (Intel Xeon).", "r²SCAN single point (12 atoms, 288 k-points): 36 s on 4 vCPUs (Intel Xeon).", "Together these used 6.4 vCPU-minutes."]}}